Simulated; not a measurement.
{"material": "amorphous SiO₂/largely crystalline HfO₂ with an oxide layer of 75% Ho and 25% Ge", "family": "dipole layers between amorphous silica and largely crystalline hafnia", "design": {"dopant": "Ho", "codopant": "Ge", "share": 25}, "added_cations_1e14_per_cm2": {"Ge": 1.81, "Ho": 5.44}, "method": "Learned potentials made this structure. NEP89 quenched the two films, and PET-MAD relaxed them, and then, with every mass set to 25 u, melted the middle of the stack at 5000 K, held it at 3200 K for 4.5 ps, cooled it to 1400 K in 9 ps and then to 100 K, and relaxed it. r²SCAN in our DFT code at 500 eV (PAW, Γ point, dipole correction) then relaxed it for up to 12 steps, towards 0.12 eV/Å. Atoms tagged 0 stayed where the potentials put them, and those tagged 2 moved as one body. The undoped stacks' and crystalline oxides' values were calculated beforehand in our DFT code, with the same PAW files. A threshold shift is the vacuum step of a blank, which is the same stack with a layer of HfO₂, less this stack's. The learned potential is poor for open 4f shells, so it melted Y in place of Ho, and only the DFT relaxation tells the two apart. There Ho is trivalent, with its 4f electrons held in the core, so their levels are left out of the gap.", "check_against_measurements": "This method missed its check: for six elements, differences between mean shifts were 0.32 V off, where 0.25 was allowed and predicting no change gives 0.44. That supports a large change's direction, and not its size. The other quantities are unchecked. No measured shift was compared for Ge. No measured shift was compared for Ho.", "limits": "There is no silicon channel, gate metal or fixed charge, and the layer was put at the interface by hand. The potentials have no explicit long-range electrostatics. PET-MAD's energies favour large dipoles more than r²SCAN's do, so it probably exaggerates differences between layers. The slab's free faces can set its gap. The melt's height is fixed by an assumed volume for each oxide, which the added thickness mostly repeats.", "note": "This is one small glass. Its step scatters from glass to glass by 0.6 to 1.2 V, depending on the layer, so only the mean of many is a prediction. A state's shares are as our DFT code divides it among the atoms, and another division would give other shares.", "caution": "Some of these results are doubtful; see the notes after them.", "zero_of_the_shifts": "The blank only adds HfO₂ to HfO₂, which should shift nothing, yet its vacuum step lies 0.26 ± 0.05 V from that of the stack with no layer, for an unknown cause. So the zero of these shifts is unsure by about that much, and those from the blank were mostly more negative than the measured ones.", "threshold_shift_of_all_cells_V": {"mean": -0.332, "standard_error": 0.077, "cells": 127, "mean_from_the_stack_with_no_layer": -0.067}, "r2SCAN": {"vacuum_step_hafnia_less_silica_eV": -1.088, "slab_gap_eV": 4.457, "highest_filled_state_shares": {"Si": 0.03, "O": 0.94, "Hf": 0.02, "Ho": 0.01, "Ge": 0.0}, "lowest_empty_state_shares": {"Si": 0.0, "O": 0.39, "Hf": 0.61, "Ho": 0.0, "Ge": 0.0}, "threshold_shift_V": -0.844, "largest_force_left_eV_per_angstrom": 0.077, "dopants": {"Ge": {"effective_coordination_number": 3.96, "oxygen_bond_angstrom": 1.753, "share_of_its_oxygens_on_Si": 0.5, "share_of_its_oxygens_on_Hf": 0.25}, "Ho": {"effective_coordination_number": 5.11, "oxygen_bond_angstrom": 2.233, "share_of_its_oxygens_on_Si": 0.29, "share_of_its_oxygens_on_Hf": 0.71}}, "Si_O_Si_bridges": 42, "oxygens_on_one_Si": 12, "O_O_bonds": 0}, "structure_from_the_learned_potentials": {"cell_angstrom": [10.5, 10.5, 29.0], "elements": "Si O O O O Si Si O O O Si O Si O O Si Si O Si Si O O O O O O O Si O O Si O O O O O O O Si O Si Si O O Si O Si O O O O Si O O O O Si O O O Si O O Si O O Si O O Si Si Si O Hf Hf O O O O O O O O Hf O Hf O O O O O Hf O Hf O Hf O O O O O Hf Hf O O Hf Hf O O O O O Hf Hf O O O O Hf Hf O O O O Hf Hf O O O O Hf Hf O O Hf Hf O Hf Hf O O O Hf O O O O Ho O O Ho O Ge O O Ge O O O O Ho Ho Ho O Ho", "tags": "000001011011011100101010101100101100001101100101011011011110000110100100221222121111112221212121122121112212111222111122122112111222222112212211111111111111111111111", "positions_angstrom": [[2.89, 8.423, 5.738], [7.888, 6.806, 6.087], [8.286, 2.009, 7.065], [9.665, 8.575, 5.59], [4.387, 8.602, 5.163], [9.345, 0.253, 12.425], [6.776, 9.222, 8.62], [4.17, 3.322, 9.814], [0.581, 4.382, 12.658], [8.072, 8.752, 7.756], [2.701, 10.175, 13.815], [10.473, 5.822, 10.426], [1.938, 3.24, 6.805], [7.326, 10.403, 9.578], [10.366, 7.714, 14.5], [9.208, 5.019, 9.776], [1.843, 8.073, 8.28], [3.144, 2.26, 6.326], [9.003, 8.044, 13.616], [1.388, 6.0, 6.28], [6.192, 1.978, 10.508], [4.971, 0.527, 5.573], [9.5, 9.128, 12.455], [1.742, 9.541, 5.381], [7.874, 5.294, 10.648], [8.966, 5.626, 8.275], [8.732, 6.519, 13.027], [0.024, 6.628, 15.71], [0.643, 9.047, 7.738], [0.4, 2.81, 6.501], [10.495, 2.026, 10.014], [2.182, 4.626, 6.042], [4.076, 7.714, 11.483], [6.004, 5.158, 12.768], [7.006, 9.18, 5.328], [5.868, 2.868, 6.018], [1.496, 6.551, 7.812], [10.315, 5.756, 5.983], [2.473, 8.146, 11.447], [6.0, 8.147, 9.574], [8.16, 8.385, 6.162], [6.712, 0.518, 10.965], [7.742, 0.612, 12.202], [10.125, 0.452, 6.111], [8.85, 5.644, 6.651], [1.558, 2.309, 10.474], [0.329, 9.528, 6.2], [2.057, 8.281, 9.879], [4.987, 1.571, 8.077], [9.636, 3.427, 9.859], [1.78, 6.807, 12.113], [9.874, 1.693, 7.082], [10.002, 0.985, 11.129], [5.482, 10.009, 11.368], [2.157, 7.042, 5.303], [6.636, 7.689, 11.999], [5.533, 8.4, 11.108], [2.42, 4.767, 10.843], [7.775, 8.7, 14.395], [5.635, 9.435, 7.493], [4.702, 1.822, 6.484], [6.578, 3.609, 8.379], [3.113, 8.473, 7.355], [1.047, 5.416, 11.558], [10.024, 0.881, 13.763], [1.97, 3.516, 8.39], [2.561, 3.446, 9.881], [10.328, 1.296, 8.567], [8.047, 4.34, 6.187], [5.513, 2.64, 9.2], [7.188, 3.207, 6.909], [5.518, 9.542, 5.88], [3.51, 2.166, 22.009], [0.01, 0.695, 23.402], [1.669, 7.477, 18.706], [7.006, 2.165, 22.014], [5.255, 4.653, 23.779], [5.261, 7.094, 23.83], [5.232, 8.796, 20.118], [5.262, 9.902, 23.775], [1.888, 2.471, 16.0], [0.185, 8.858, 18.226], [8.792, 0.918, 19.657], [3.49, 10.2, 19.686], [6.856, 0.959, 17.752], [0.13, 4.76, 19.741], [0.007, 4.693, 21.822], [0.004, 7.416, 22.017], [0.015, 9.944, 21.818], [8.903, 9.638, 16.578], [1.762, 9.899, 23.773], [5.375, 7.532, 18.513], [3.507, 4.694, 21.824], [3.553, 4.848, 19.654], [0.008, 2.168, 22.016], [6.856, 4.778, 19.662], [1.756, 8.806, 20.244], [3.508, 7.414, 22.02], [8.756, 4.653, 23.778], [10.17, 6.51, 18.991], [7.012, 7.412, 22.011], [1.804, 2.221, 18.366], [8.826, 7.845, 18.12], [3.493, 6.276, 17.996], [1.762, 1.841, 23.826], [3.511, 0.695, 23.4], [5.234, 2.144, 18.143], [8.754, 7.097, 23.837], [8.773, 8.856, 20.114], [3.467, 3.853, 14.432], [8.742, 3.885, 20.045], [3.514, 9.939, 21.819], [7.008, 5.946, 23.406], [8.756, 3.283, 22.304], [3.443, 3.625, 17.974], [6.997, 8.924, 18.182], [3.43, 6.457, 14.811], [1.719, 0.828, 19.922], [7.007, 0.697, 23.405], [8.758, 8.533, 22.302], [5.291, 0.823, 19.783], [1.756, 4.649, 23.778], [8.762, 9.906, 23.77], [5.187, 3.468, 20.083], [10.334, 0.243, 15.904], [1.757, 8.53, 22.302], [7.266, 6.482, 18.656], [0.282, 0.914, 17.812], [3.32, 8.776, 18.227], [5.256, 1.846, 23.832], [5.257, 3.285, 22.304], [5.261, 8.531, 22.303], [1.752, 7.091, 23.832], [7.009, 9.942, 21.821], [0.003, 5.945, 23.408], [7.069, 10.3, 19.655], [1.838, 3.45, 20.128], [1.759, 3.283, 22.302], [3.505, 5.944, 23.409], [1.871, 5.959, 20.002], [8.756, 1.846, 23.831], [7.009, 4.69, 21.823], [10.493, 10.23, 19.686], [6.79, 3.594, 18.049], [0.49, 5.099, 15.36], [9.451, 2.083, 15.889], [1.634, 9.918, 15.074], [3.941, 5.489, 13.036], [5.18, 6.005, 19.912], [0.236, 3.625, 18.105], [0.268, 3.13, 14.421], [5.36, 8.061, 16.536], [7.309, 6.064, 12.124], [1.367, 7.057, 16.62], [2.854, 1.308, 13.673], [3.45, 2.216, 15.096], [4.081, 9.551, 14.354], [9.151, 6.707, 16.522], [2.248, 9.451, 12.38], [4.866, 1.822, 16.006], [2.632, 5.027, 16.244], [8.735, 2.412, 17.959], [3.304, 8.295, 15.935], [3.449, 1.028, 18.106], [6.725, 9.666, 15.982]]}, "structure_after_r2SCAN": {"cell_angstrom": [10.5, 10.5, 29.0], "elements": "Si O O O O Si Si O O O Si O Si O O Si Si O Si Si O O O O O O O Si O O Si O O O O O O O Si O Si Si O O Si O Si O O O O Si O O O O Si O O O Si O O Si O O Si O O Si Si Si O Hf Hf O O O O O O O O Hf O Hf O O O O O Hf O Hf O Hf O O O O O Hf Hf O O Hf Hf O O O O O Hf Hf O O O O Hf Hf O O O O Hf Hf O O O O Hf Hf O O Hf Hf O Hf Hf O O O Hf O O O O Ho O O Ho O Ge O O Ge O O O O Ho Ho Ho O Ho", "tags": "000001011011011100101010101100101100001101100101011011011110000110100100221222121111112221212121122121112212111222111122122112111222222112212211111111111111111111111", "positions_angstrom": [[2.89, 8.423, 5.738], [7.888, 6.806, 6.087], [8.286, 2.009, 7.065], [9.665, 8.575, 5.59], [4.387, 8.602, 5.163], [9.351, 0.227, 12.323], [6.776, 9.222, 8.62], [4.184, 3.355, 9.801], [0.48, 4.34, 12.473], [8.072, 8.752, 7.756], [2.737, 10.252, 13.67], [10.492, 5.888, 10.35], [1.938, 3.24, 6.805], [7.307, 10.42, 9.561], [10.426, 7.814, 14.253], [9.236, 5.036, 9.759], [1.843, 8.073, 8.28], [3.144, 2.26, 6.326], [9.018, 8.089, 13.427], [1.388, 6.0, 6.28], [6.156, 1.972, 10.515], [4.971, 0.527, 5.573], [9.472, 9.106, 12.194], [1.742, 9.541, 5.381], [7.892, 5.274, 10.614], [8.966, 5.626, 8.275], [8.733, 6.536, 12.948], [0.097, 6.681, 15.422], [0.643, 9.047, 7.738], [0.4, 2.81, 6.501], [10.524, 2.056, 9.989], [2.182, 4.626, 6.042], [4.043, 7.715, 11.413], [6.066, 5.005, 12.709], [7.006, 9.18, 5.328], [5.868, 2.868, 6.018], [1.496, 6.551, 7.812], [10.315, 5.756, 5.983], [2.443, 8.146, 11.415], [6.025, 8.142, 9.578], [8.16, 8.385, 6.162], [6.702, 0.518, 10.956], [7.753, 0.635, 12.169], [10.125, 0.452, 6.111], [8.85, 5.644, 6.651], [1.59, 2.307, 10.462], [0.329, 9.528, 6.2], [2.03, 8.29, 9.86], [4.987, 1.571, 8.077], [9.686, 3.457, 9.813], [1.761, 6.808, 12.079], [9.874, 1.693, 7.082], [9.993, 1.03, 11.08], [5.501, 9.986, 11.377], [2.157, 7.042, 5.303], [6.527, 7.574, 12.015], [5.521, 8.382, 11.1], [2.43, 4.798, 10.802], [7.818, 8.813, 14.176], [5.635, 9.435, 7.493], [4.702, 1.822, 6.484], [6.578, 3.609, 8.379], [3.113, 8.473, 7.355], [1.033, 5.437, 11.491], [10.088, 0.762, 13.657], [1.97, 3.516, 8.39], [2.575, 3.456, 9.871], [10.328, 1.296, 8.567], [8.047, 4.34, 6.187], [5.514, 2.644, 9.197], [7.188, 3.207, 6.909], [5.518, 9.542, 5.88], [3.593, 2.336, 21.65], [0.092, 0.865, 23.043], [1.75, 7.63, 18.353], [7.088, 2.335, 21.654], [5.338, 4.822, 23.42], [5.344, 7.264, 23.471], [5.301, 8.956, 19.788], [5.344, 10.072, 23.416], [1.966, 2.58, 15.758], [0.302, 9.05, 17.787], [8.864, 1.073, 19.344], [3.575, 10.348, 19.34], [6.947, 1.105, 17.42], [0.211, 4.942, 19.384], [0.09, 4.863, 21.463], [0.087, 7.586, 21.658], [0.098, 10.114, 21.459], [8.882, 9.712, 16.346], [1.845, 10.069, 23.414], [5.452, 7.675, 18.196], [3.59, 4.864, 21.464], [3.638, 5.007, 19.302], [0.09, 2.338, 21.657], [6.944, 4.928, 19.308], [1.815, 8.97, 19.876], [3.591, 7.584, 21.66], [8.838, 4.823, 23.418], [10.267, 6.72, 18.687], [7.095, 7.582, 21.652], [1.886, 2.374, 18.058], [8.882, 7.993, 17.777], [3.575, 6.418, 17.638], [1.845, 2.011, 23.466], [3.593, 0.865, 23.041], [5.322, 2.299, 17.816], [8.837, 7.267, 23.478], [8.873, 9.01, 19.736], [3.469, 3.922, 14.135], [8.831, 4.045, 19.677], [3.597, 10.109, 21.459], [7.091, 6.116, 23.047], [8.839, 3.453, 21.945], [3.543, 3.768, 17.63], [7.026, 9.066, 17.87], [3.548, 6.501, 14.54], [1.808, 0.986, 19.606], [7.09, 0.867, 23.046], [8.84, 8.702, 21.942], [5.377, 0.983, 19.444], [1.838, 4.819, 23.419], [8.845, 10.076, 23.411], [5.27, 3.626, 19.727], [10.397, 0.23, 15.735], [1.84, 8.7, 21.942], [7.35, 6.628, 18.321], [0.32, 1.098, 17.565], [3.427, 8.912, 17.887], [5.338, 2.016, 23.473], [5.34, 3.455, 21.945], [5.344, 8.701, 21.944], [1.834, 7.261, 23.472], [7.091, 10.112, 21.462], [0.086, 6.115, 23.048], [7.149, 10.462, 19.314], [1.921, 3.622, 19.779], [1.842, 3.453, 21.943], [3.588, 6.114, 23.05], [1.961, 6.122, 19.649], [8.839, 2.015, 23.472], [7.092, 4.86, 21.464], [10.584, 10.378, 19.335], [6.878, 3.735, 17.708], [0.57, 5.16, 15.059], [9.512, 2.118, 15.648], [1.736, 9.969, 14.959], [4.028, 5.502, 12.798], [5.265, 6.156, 19.575], [0.34, 3.813, 17.748], [0.328, 3.131, 14.259], [5.467, 8.156, 16.215], [7.313, 5.995, 12.101], [1.453, 7.111, 16.299], [2.837, 1.373, 13.455], [3.504, 2.307, 14.826], [4.157, 9.676, 14.148], [9.234, 6.761, 16.243], [2.225, 9.476, 12.293], [4.951, 1.94, 15.685], [2.678, 5.115, 15.947], [8.815, 2.547, 17.663], [3.43, 8.316, 15.652], [3.529, 1.179, 17.785], [6.74, 9.824, 15.707]]}, "notes_on_the_results": {"known_limit": "Where our DFT code holds a lanthanide's 4f shell in the core, it uses pslibrary's PAW files with an added f projector. That projector was set by agreement with VASP, so a repeat in VASP isn't wholly independent. "}, "run_times": ["melt and quench of 2 cells with the learned potential PET-MAD, 64 runs (165 atoms): 2,125 to 6,753 s each on 4 vCPUs (AMD EPYC, Intel Xeon).", "r²SCAN relaxation in our DFT code, 128 runs (165 atoms): 125 to 867 s each on 16 vCPUs (AMD EPYC, Intel Xeon).", "HSE06 single point in our DFT code, 4 runs (165 atoms): 452 to 1,089 s each on 16 vCPUs (AMD EPYC, Intel Xeon)."]}